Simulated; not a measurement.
{"formula": "CaZnOS", "space_group": "Cmc2_1", "property": "effective masses", "method": {"name": "r²SCAN without spin–orbit coupling or phonons, as the bare bands' conductivity masses, averaged over each edge's carriers at 300 K", "program": "The DFT code and BoltzTraP2 26.3.1", "known_error": "In our tests against HSE06 with spin–orbit coupling, r²SCAN's mean masses were 8% off for the electrons of 12 semiconductors and 13% off for the holes of nine, which were mostly too light."}, "notes": ["A carrier's mass is the harmonic mean over directions.", "The distance to the next band is the least at one k-point, among the states within 0.1 eV of the edge.", "The remaining notes are on the crystal's structure and ground state.", "The gap in r²SCAN is typically 20 to 30% too narrow, by our tests."], "structure": {"cell": {"a": 3.75, "b": 13.137, "c": 5.711}, "sites": [["Ca", "4a", 0, 0.1581, 0], ["Zn", "4a", 0, 0.4357, 0.0911], ["O", "4a", 0, 0.4348, 0.4376], ["S", "4a", 0, 0.1671, 0.495]], "relaxed_in": "r²SCAN", "starting_structure": "a calculated one from the Open Quantum Materials Database"}, "values": {"electron_mass_mₑ": 0.32, "electron_masses_by_direction_mₑ": {"along a": 0.28, "along b": 0.3, "along c": 0.4}, "electron_density_of_states_mass_mₑ": 0.32, "effective_density_of_conduction_states_at_300_K_per_cm3": 4.4e+18, "conduction_bottom_at": "Γ", "distance_to_the_next_conduction_band_eV": 1.33, "hole_mass_mₑ": 0.67, "hole_masses_by_direction_mₑ": {"along a": 0.29, "along b": 1.5, "along c": 2.8}, "hole_density_of_states_mass_mₑ": 0.99, "effective_density_of_valence_states_at_300_K_per_cm3": 2.5e+19, "valence_top_at": "Γ", "distance_to_the_next_valence_band_eV": 0.14}, "ground_state": {"method": "r²SCAN", "program": "dft", "energy_above_hull_meV_per_atom": 24, "magnetic_order": "none"}, "notes_on_the_results": {"notes": ["The remaining notes are on the crystal's structure and ground state.", "Another structure of this formula, one from the Materials Project in space group P6_3mc, lies 19 meV per atom below the crystal."]}, "run_times": {"this_property": ["r²SCAN single point with band energies, 4 runs (8 atoms, 72 k-points): from 13 s (bands at 98 k-points) to 28 s (bands at 188 k-points) on 4 vCPUs (AMD EPYC), summing to 73 s.", "r²SCAN single point with band energies, 2 runs (8 atoms, 72 k-points, bands at 320 k-points): 9 s each on 16 vCPUs (AMD EPYC).", "BoltzTraP2, band interpolation and Boltzmann transport (8 atoms, 4 bands, 459 irreducible k-points): 20 s on 4 vCPUs (AMD EPYC).", "Together these used 11 vCPU-minutes."]}}